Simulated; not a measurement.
{"formula": "Sr2NiPdO5", "space_group": "Cmc2_1", "property": "refractive index and optical absorption", "method": {"name": "r²SCAN+U by independent particles, moved to HSE06's gap, without excitons, local fields, phonons or spin–orbit coupling", "program": "dft", "known_error": "We have no test on magnets, and in our tests on 54 other crystals with direct gaps over 1.2 eV, it missed the refractive index measured below the gap by 3% on average."}, "notes": ["HSE06 can hold up moments and open a false gap in a compound that is really a metal, as many with one d electron or a mixed valence are.", "The onsets share the error of HSE06's gap. In our tests on 44 magnetic insulators of 3d metals, HSE06 missed the measured gap, mostly an edge of absorption, by 0.7 eV on average, and was usually too wide.", "The remaining notes are on the crystal's structure and ground state.", "In our tests on oxides of divalent Mn or Ni, the gap in r²SCAN with a U was mostly too narrow, by up to 1.8 eV.", "r²SCAN+U can choose the wrong magnetic order, or give one to a crystal that really has none."], "caution": "Some of these results are doubtful; see the notes after them.", "values": {"refractive_index_at_long_wavelengths": 2.36, "electronic_permittivity": 5.58, "refractive_index_at_589_nm": 2.62, "refractive_index_at_589_nm_by_polarisation": {"along a": 2.72, "along b": 2.73, "along c": 2.4}, "birefringence_at_long_wavelengths": 0.253, "birefringence_at_589_nm": 0.331, "abbe_number": null, "onset_of_direct_absorption_at_1_per_μm_eV": 1.92, "onset_above_band_gap_eV": 0.46, "onset_of_direct_absorption_at_10_per_μm_eV": 2.96, "direct_absorption_at_589_nm_per_μm": 1.1, "efficiency_of_an_ideal_solar_cell_0.5_μm_thick_by_direct_absorption_percent": 17.6}, "structure": {"cell": {"a": 3.249, "b": 13.791, "c": 10.681}, "sites": [["Sr", "4a", 0, 0.0905, 0], ["Sr", "4a", 0, 0.1349, 0.3591], ["Ni", "4a", 0, 0.4519, 0.2134], ["Pd", "4a", 0, 0.2186, 0.6349], ["O", "4a", 0, 0.0733, 0.6068], ["O", "4a", 0, 0.2697, 0.0152], ["O", "4a", 0, 0.3045, 0.2504], ["O", "4a", 0, 0.3644, 0.6715], ["O", "4a", 0, 0.4997, 0.3775]], "relaxed_in": "r²SCAN+U (U = 2.4 eV on Ni)", "starting_structure": "a calculated one from the Alexandria database"}, "ground_state": {"method": "r²SCAN+U", "program": "dft", "energy_above_hull_meV_per_atom": 104, "magnetic_order": "antiferromagnetic"}, "notes_on_the_results": {"notes": ["Every transition is moved up by 1.01 eV, which makes the least direct gap 1.51 eV, as in HSE06. The band gap in HSE06 is 1.46 eV, and without phonons nothing is absorbed between the two.", "The transition across r²SCAN+U's least direct gap is forbidden or nearly so: its Kane energy 2|p|²/m is under 0.01 eV. No transition at that point up to 3.0 eV higher has a mean Kane energy of 1 eV.", "Direct absorption that is under 1 per μm, but can still matter in a thick piece, begins at the least direct gap of 1.51 eV.", "Some polarisation reaches 1 per μm at 1.87 eV, and at 2.13 eV all of them do, a spread of 0.26 eV. By axis, it is first reached at 1.87 eV along a, 2.12 eV along b and 2.06 eV along c.", "Up to 9 eV, the mean ε₂, smoothed by 0.1 eV, has a peak of 7.6 at 4.2 eV.", "Light of 589 nm lies above the direct gap, so the index there is the real part of a complex one, which we haven't tested and which can change fast with the wavelength. The mean index rises by 0.1782 from 656 to 486 nm, for an Abbe number of 9.1, which doesn't count, since the crystal absorbs at or near those wavelengths.", "Sunlight (AM1.5G) offers 30.3 mA/cm² above the band gap of 1.46 eV, of which a film 500 nm thick on a mirror, with no reflection at its front, absorbs 16.6. With only the radiative loss of a perfect absorber with that gap, a film's efficiency would be 17.6%. That is as uncertain as the absorption near the edge.", "The shift exceeds the gap that it corrects, so the strength of the absorption near the edge is uncertain. Where that absorption is strong, the index is uncertain too, even at long wavelengths. In a magnet one shift for all transitions is crude, and those within an ion's own shell, which colour many such crystals, are missing."]}, "run_times": {"this_property": ["HSE06 single point with band energies (36 atoms, 20 k-points, bands at 8 k-points, spin-polarised): 1.8 min on 32 vCPUs (AMD EPYC).", "r²SCAN+U single point with independent-particle optics (36 atoms, 96 k-points, 356 bands, k·p interpolation between the k-points, spin-polarised): 7.3 min on 16 vCPUs (AMD EPYC).", "r²SCAN+U single point with independent-particle optics (36 atoms, 96 k-points, 1 k-point for the optics, 126 empty bands, spin-polarised): 7.0 min on 16 vCPUs (AMD EPYC).", "Together these used 4.8 vCPU-hours."]}}